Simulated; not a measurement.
{"formula": "SrBi2O4", "space_group": "C2/m", "property": "band gap under pressure", "method": {"name": "r²SCAN+rVV10, from cells of slightly less and more volume with the shape and atoms relaxed, at 0 K", "program": "dft", "known_error": "In our tests of r²SCAN on nine mostly stiff crystals without moments, the gap's dE/d ln V was on average 1.0 eV from the measured one and its dE/dP 7 meV per GPa, though a soft crystal's error per GPa can be many times that."}, "notes": ["Its molecules, chains or layers are only weakly bound to one another, so the modulus, and any slope per GPa, is rough.", "The slopes leave out spin–orbit coupling, which can change them.", "The remaining notes are on the crystal's structure and ground state.", "Without spin–orbit coupling, a wide gap in r²SCAN+rVV10 of an oxide of Bi is typically within about 10% of the measured edge of absorption.", "With spin–orbit coupling a gap in r²SCAN+rVV10 is usually too narrow, so it needn't be nearer the real one than the gap without."], "structure": {"cell": {"a": 19.22, "b": 4.328, "c": 5.991, "beta": 93.55}, "sites": [["Sr", "4i", 0.2349, 0, 0.2605], ["Bi", "4i", 0.101, 0, 0.812], ["Bi", "4i", 0.4248, 0, 0.7258], ["O", "4i", 0.0914, 0, 0.1713], ["O", "4i", 0.2056, 0, 0.8501], ["O", "4i", 0.3268, 0, 0.5764], ["O", "4i", 0.4057, 0, 0.074]], "relaxed_in": "r²SCAN+rVV10", "starting_structure": "a calculated one from the Materials Project"}, "values": {"gap_slope_with_pressure_meV_per_GPa": -59.9, "gap_slope_with_log_volume_eV": 1.56, "least_direct_gap_slope_with_log_volume_eV": 1.41, "hydrostatic_bulk_modulus_GPa": 26.0}, "ground_state": {"method": "r²SCAN+rVV10", "program": "dft", "energy_above_hull_meV_per_atom": 0, "band_gap_eV": 3.07, "band_gap_with_spin_orbit_eV": 2.9, "magnetic_order": "none"}, "notes_on_the_results": {"notes": ["With 2% less and more volume (steps of 0.02 in ln V), and the shape and atoms relaxed, the pressure changes by +0.59 and −0.45 GPa, which is a bulk modulus of 26.0 GPa. Each 1% of volume changes a by 0.35%, b by 0.07% and c by 0.61%, and the angles too.", "The r²SCAN+rVV10 gap changes by −31 meV when squeezed and by +31 meV when stretched, so dE/d ln V is 1.56 eV and dE/dP is −59.9 meV per GPa.", "The least direct gap changes by −26 meV when squeezed and by +30 meV when stretched, so its dE/d ln V is 1.41 eV and its dE/dP is −54.2 meV per GPa."]}, "run_times": {"this_property": ["r²SCAN+rVV10 relaxation in a fixed cell, 7 runs (14 atoms, 160 k-points): from 17 s (1 step) to 2.5 min (7 steps) on 16 vCPUs, summing to 8.5 min.", "r²SCAN+rVV10 single point with band energies, 3 runs (14 atoms, bands at 39 k-points): from 8 s (36 k-points) to 13 s (48 k-points) on 16 vCPUs (Intel Xeon), summing to 31 s.", "Together these used 2.4 vCPU-hours."]}}